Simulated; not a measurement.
{"formula": "BaCo8P4", "space_group": "I4/m", "property": "magnetic moments under pressure", "method": {"name": "r²SCAN, from cells of slightly less and more volume with the shape and atoms relaxed, at 0 K", "program": "dft", "known_error": "In our tests of r²SCAN on three strongly magnetic metals, the net moment's fall with pressure was within 12% of the measured one in two of them, but three times too small in YFe₂, and in 29 crystals whose d ln m/d ln V was 1 or more, another meta-GGA found no magnetic order in half, and typically differed by a factor of two in the rest."}, "notes": ["The remaining notes are on the crystal's structure and ground state.", "r²SCAN puts the magnetic metals Cr, Fe and Co too low in energy beside many of their compounds, so one that has been made can seem unstable, most of all where that element is among its competing phases.", "r²SCAN can give a metal moments that are too large, or that the real one lacks, and can choose the wrong order."], "caution": "The crystal's structure or ground state is in some doubt; see the notes after the results.", "values": {"log_moment_slope_with_log_volume": 3.8, "hydrostatic_bulk_modulus_GPa": 150}, "structure": {"cell": {"a": 9.766, "c": 3.605}, "sites": [["Ba", "2a", 0, 0, 0], ["Co", "8h", 0.0109, 0.3765, 0], ["Co", "8h", 0.2337, 0.6556, 0], ["P", "8h", 0.2291, 0.4203, 0]], "relaxed_in": "r²SCAN", "starting_structure": "a calculated one from the Open Quantum Materials Database"}, "ground_state": {"method": "r²SCAN", "program": "dft", "energy_above_hull_meV_per_atom": 78, "magnetic_order": "antiferromagnetic", "kind_of_order_is_decided_in_this_method": false}, "notes_on_the_results": {"notes": ["With 2% less and more volume (steps of 0.02 in ln V), and the shape and atoms relaxed, in the same magnetic order, the pressure changes by +3.15 and −2.85 GPa, which is a bulk modulus of 150 GPa. Each 1% of volume changes a by 0.32% and c by 0.35%.", "The integral of the spin density's size, which is 0.58 μB per atom, changes by −7.81% when squeezed and by +7.38% when stretched, so d ln m/d ln V is 3.80.", "The remaining notes are on the crystal's structure and ground state.", "The magnetic order is undecided, since the lowest states are too close to rank with confidence."]}, "run_times": {"this_property": ["r²SCAN relaxation in a fixed cell, 5 runs (26 atoms, 252 k-points, spin-polarised): from 45 s (4 steps) to 2.5 min (5 steps) on 16 vCPUs, summing to 6.3 min."]}}